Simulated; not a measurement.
{"formula": "LiTa3O8", "space_group": "C2/c", "property": "barrier to an ion's migration", "of": {"ion": "Li", "charge": 1, "mechanism": "vacancy", "path": "the easiest"}, "method": {"name": "r²SCAN in a supercell, on paths from nudged elastic bands in the learned potential PET-MAD", "program": "The DFT code, with UPET 0.3.1 and ASE 3.30 for the paths"}, "notes": ["The barrier is the least energy, above the lowest form of one isolated vacancy, at which the hops that were found join into an endless path. The energy to make the vacancy, its binding to other defects, and zero-point motion are left out.", "The supercell has 48 atoms and repeats every 9.0 Å, with the crystal's lattice held. The vacancy is made by removing Li⁺, against a uniform background charge, so no polaron goes with it.", "The potential's own values and the size corrections come from structures that the learned potential PET-MAD relaxed and DFT didn't. The potential was trained on r²SCAN, and has no notion of charge.", "Each energy has its own size correction, for the strain between the defect and its periodic copies, which the potential finds in a cell of 288 atoms. By a sum over point charges, the charge's interaction with its copies makes the barrier too high by about 0.5 eV divided by the static permittivity, which wasn't calculated.", "The search follows a limited number of forms and hops, and can miss a lower path.", "Fixed settings of the search for hops, unless a run says otherwise: BFGS relaxes the defect's forms to 0.015 eV/Å or for 150 steps, whichever comes first. A band starts with 5 to 9 images between its ends, and has springs of 1 eV/Å² and the improved tangent. FIRE moves it to 0.3 eV/Å or for 25 steps, and then, with its top image climbing and looser limits for the others, to 0.04 eV/Å or for 80 steps. A band that passes a resting place is split there. A top image that hasn't settled is then moved on its own, by BFGS. A hop is given up if its ends relax to other places, if over 0.12 eV/Å is left on its top image, or if an atom jumps over 2.2 Å between images. In a larger cell BFGS relaxes each form and saddle to 0.01 eV/Å or for 110 steps, with a saddle kept from moving along its band. Any band still running 120 minutes into the search is stopped, and so is any relaxation at 180 minutes.", "Fixed settings of DFT's correction of a hop: it takes up to 10 quasi-Newton steps, which start from the potential's force constants and move no atom over 0.2 Å. They end once the next is predicted to change the energy by under 0.02 eV, or 0.06 after the last that is allowed, and that change is added. A saddle whose first forces reach 0.15 eV/Å (rms) is also tested by a step off it, if any step is left.", "The values leave out spin–orbit coupling.", "The remaining notes are on the crystal's structure and ground state.", "In a wide-gap oxide of Ti, V, Nb, Ta, Mo or W, the gap in r²SCAN is typically 0 to 15% below the measured edge of absorption, by our tests."], "caution": "The crystal's structure or ground state is in some doubt; see the notes after the results.", "structure": {"cell": {"a": 9.429, "b": 11.565, "c": 5.045, "beta": 90.95}, "sites": [["Li", "4e", 0, 0.1571, 0.25], ["Ta", "4e", 0, 0.6692, 0.25], ["Ta", "8f", 0.2406, 0.0868, 0.7463], ["O", "8f", 0.1167, 0.197, 0.6048], ["O", "8f", 0.1166, 0.3219, 0.0754], ["O", "8f", 0.1325, 0.4365, 0.5817], ["O", "8f", 0.1461, 0.0491, 0.0639]], "relaxed_in": "r²SCAN", "starting_structure": "a calculated one from the Materials Project"}, "values": {"barrier_eV": 1.14, "path_crosses_the_crystal": "along c", "hops_calculated_in_DFT": [{"between": "two Li sites", "length_Å": 4.42, "direction": "in the bc plane", "saddle_above_the_lowest_form_eV": 1.14}, {"between": "two Li sites", "length_Å": 5.04, "direction": "along c", "saddle_above_the_lowest_form_eV": 1.33}], "neighbours_of_the_moving_ion": {"at_the_limiting_saddle": "3 O at 1.77 to 2.00 Å, 2 more O at 2.49 Å and 2 Ta at 2.61 to 2.72 Å", "nearest_other_atom_there": "O at 2.70 Å", "nearest_O_there_had_they_not_moved": "1.61 to 2.01 Å", "nearest_O_when_it_is_on_its_lattice_site": "6 at 2.09 to 2.38 Å"}, "size_correction_in_the_barrier_eV": 0.12, "by_the_learned_potential_alone": {"barrier_eV": 1.12, "energies_along_the_limiting_hop_without_size_correction_eV": [0.0, 0.11, 0.26, 0.68, 1.0, 0.76, 0.29, 0.12, 0.01], "limiting_hop_bows_by_Å": 0.6}}, "ground_state": {"method": "r²SCAN", "program": "dft", "energy_above_hull_meV_per_atom": 0, "magnetic_order": "none"}, "notes_on_the_results": {"notes": ["On the potential's vacancy and saddle, r²SCAN found forces of 0.14 eV/Å (rms). Relaxing them in r²SCAN moved atoms by up to 0.17 Å. That took 1 step for the vacancy and 1 step for the saddle.", "Joining hops into one network in all three directions takes 2.26 eV, by a calculation that rests partly on structures which only the potential relaxed.", "In the supercell the potential has 1.00 eV for the saddle that limits its own easiest path, and on the same structures, with no atom moved, a second potential, PET-OMat, has 1.04 eV.", "The remaining notes are on the crystal's structure and ground state.", "Learned potentials relaxed some other structures of this formula and put them higher, and DFT didn't calculate them, so one may still be lower."]}, "run_times": {"this_property": ["The learned potential PET-MAD, relaxations and nudged elastic bands for a vacancy's hops (47 atoms, at least 4 paths, minima and saddles relaxed again with 287 atoms): 9.1 min on 16 vCPUs (AMD EPYC).", "The learned potential PET-MAD, finite-difference Hessian to precondition DFT's steps, 3 runs (47 atoms): 30 to 44 s each on 4 vCPUs, summing to 2.0 min.", "r²SCAN single point, 7 runs (47 atoms, 1 k-point, charged cell): 6 to 10 s each on 4 vCPUs (AMD EPYC), summing to 46 s.", "Together these used 2.6 vCPU-hours."]}}